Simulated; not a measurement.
{"subject": "Diffusion of one W adatom on Mo(110) with Ge in a quarter of its top layer", "series": ["Adatoms on Mo(110) with Ge in a quarter of its top layer, in which the adatom changes", "W adatoms on Mo(110), with a solute in a quarter of its top layer, in which the solute changes"], "substrate": "The cell has Mo₆₀Ge₄ and one adatom, in 10.89 × 10.89 Å at 109°, and is 22.2 Å high. It was cut from the bcc crystal (a = 3.143 Å in r²SCAN+rVV10), with close-packed rows along x, and its lowest 32 atoms are held. The added element's arrangement is a chosen model, p(2×2), and wasn't compared with others, such as mixed, clustered or misfitted ones. The clean slab was relaxed in each semilocal method, also from one random shake, which found nothing lower by over 0.02 eV. No other reconstruction was tried, whatever the real face does.", "method": {"r²SCAN+rVV10": "Plane-wave PAW in the DFT code, with a cutoff of 450 eV (the middle of a smooth one), 3 × 3 k-points centred on Γ, Gaussian smearing of 0.15 eV extrapolated to zero, and a dipole correction. Spin is collinear, with a free moment. Each site and saddle is converged to 0.03 eV/Å on DFT's own forces, and each saddle's DFT curvature along its path is negative or nearly zero, unless a doubt says otherwise. Forces had an SCF tolerance of 1e-6 eV an atom, which is looser than the default. Each energy had the default, and the program's search for lower electronic states.", "PBEsol": "Converged in the same way at its own lattice constant (-0.4%), with a cutoff of 420 eV. Its points began at r²SCAN+rVV10's, and it had no search of its own for other sites or paths.", "RPBE": "Converged in the same way at its own lattice constant (+1.0%), with a cutoff of 420 eV. r²SCAN+rVV10's points didn't give its barriers, so it had a search of its own, from those paths.", "search": "The learned potential PET-MAD-S v1.6.0 and then PET-OMAD-S v1.0.0, corrected to this case's 26 r²SCAN+rVV10 points, proposed the structures. From 14 unlike places it found 2 sites and traced 5 paths between sites, and 5 exchanges with one surface atom, of which DFT followed the lowest if it came within about 0.6 eV of the hops. Every energy here is DFT's, but which sites a saddle joins, and the stability of each point in other directions, rest on that corrected potential.", "left_out": "The energies have no zero-point or thermal part, and no spin–orbit coupling. The cell is neutral, and the surface has no defects but those named."}, "known_errors": ["No measurement on a strained, capped, alloyed or partly covered metal was compared. Against 87 measured barriers on flat faces, mostly of metals, r²SCAN+rVV10's median error is 26% (0.08 eV), more often too high than too low, which misses our mark of 20%. Between cases that share an adatom or a substrate and differ by over 0.1 eV, it has the right order in 169 of 186 pairs, with a mean error of 47% of the mean difference. The measurements have errors too, and those of different laboratories sometimes differ severalfold. On the 67 that all three have, the median errors are 25% in r²SCAN+rVV10, 26% in PBEsol and 19% in RPBE.", "Against 26 measured adsorption energies of metal atoms, nearly all on metals, r²SCAN+rVV10's median error is 26% (0.53 eV; always guessing the measured median gives 15%), and it binds too strongly in 21. That misses our mark of 10%.", "A harder search from other starts, begun on another potential, was made for 24 random cases of this sort. It changed none of 31 barriers by over 0.03 eV, and 2 more had a value in only one of the searches. Rearranged structures are only met by chance, and it met one over 0.1 eV below the usual search's lowest in 1 of those cases. In one its lowest site was 1.6 eV (20%) higher.", "In 15 random cases on flat metals, two more layers with a finer k-mesh and more vacuum changed barriers by a mean of 0.01 eV (2% of their mean size) and at most 0.03 eV, and adsorption energies by a mean of 0.04 eV (1% or less of their mean size) and at most 0.14 eV. In 1 case the larger cell gave no barrier. In one more the two cells' lowest sites were unlike structures, 2.8 eV apart.", "In 11 random cases on flat metals, a wider cell changed barriers by a mean of 0.01 eV (3% of their mean size) and at most 0.07 eV, and adsorption energies by a mean of 0.04 eV (1% of their mean size) and at most 0.11 eV. In one more the two cells' lowest sites were unlike structures, 1.1 eV apart."], "meanings": "An adsorption energy is from the clean slab and the free atom, and is negative where the atom binds. A barrier for hopping is the highest saddle on the lowest route that was found from the adatom's lowest site to a copy of it, less that site's energy. A structure counts as rearranged, and not as a site, if an atom of the slab has left its place, or if the adatom lies over 2 Å below where it would touch the slab from above (by covalent radii). In an exchange the adatom takes a surface atom's place, and that atom becomes the adatom. Its barrier also counts from the lowest site.", "energies_eV": {"barrier for hopping, in the easiest direction": {"r²SCAN+rVV10": 1.063, "PBEsol": 1.057, "RPBE": 1.001}, "barrier for exchange with a surface atom": {"r²SCAN+rVV10": 0.42, "PBEsol": 0.374}, "adsorption energy": {"r²SCAN+rVV10": -5.609, "PBEsol": -6.492, "RPBE": -5.223}, "energy after an exchange, from the adatom's lowest site": {"r²SCAN+rVV10": -2.215}}, "not_found": ["The barrier for exchange with a surface atom isn't given in RPBE. Its saddle lies 0.36 eV above the lowest site, but it begins at another site, and in RPBE the lowest way to there that was traced takes about 0.66 eV."], "agreement_between_methods": ["The barrier for hopping spans 0.062 eV among these 3 methods, or 6% of their mean size.", "The adsorption energy spans 1.269 eV among these 3 methods, or 22% of their mean size.", "Of the easiest hop and exchange, exchange is lower in r²SCAN+rVV10 and PBEsol.", "They agree on the sign of each energy that more than one of them gives."], "rates_per_second": {"about": "At 25, 100, 250 and 400 °C, for crossing one copy of that saddle from the site that its barrier counts from, by transition-state theory with no tunnelling or recrossing. Every method takes r²SCAN+rVV10's prefactors, which treat the adatom alone, on a held slab, as a quantum harmonic oscillator. The prefactors haven't been checked against measurements, and an error of 0.1 eV in a barrier changes a rate 49-fold at 25 °C and 5.6-fold at 400 °C.", "hopping, in the easiest direction": {"prefactor": "2.0e12, 2.0e12, 2.0e12, 2.0e12 (from vibrations of 2.5, 3.7 and 4.7 THz at the site, and 4.1 and 5.3 THz across the saddle)", "r²SCAN+rVV10": "2.2e-6, 8.8e-3, 1.2e2, 2.2e4", "PBEsol": "2.7e-6, 1.1e-2, 1.3e2, 2.4e4", "RPBE": "2.4e-5, 6.1e-2, 4.6e2, 6.4e4", "fastest_over_slowest": "11, 6.9, 4, 2.9"}, "exchange with a surface atom": {"prefactor": "2.0e12, 2.0e12, 2.0e12, 2.0e12 (assumed to be that for hopping in the easiest direction, so these rates may be tenfold off or more)", "r²SCAN+rVV10": "1.6e5, 4.3e6, 1.8e8, 1.4e9", "PBEsol": "9.5e5, 1.8e7, 5.0e8, 3.2e9", "fastest_over_slowest": "6, 4.2, 2.8, 2.2"}}, "routes_in_r²SCAN+rVV10": {"barrier for hopping, in the easiest direction": "Routes of this height span the whole plane. On the corrected potential one of them has 2 moves, of 2.6 and 2.9 Å, and advances by (1.8, -5.1) Å.", "barrier for exchange with a surface atom": "On the corrected potential the Ge atom that is pushed out ends 3.2 Å from where the adatom was."}, "sites_and_saddles_in_r²SCAN+rVV10": {"lowest site": {"place": "a long bridge (the lattice's own site)", "nearest_neighbours_A": "1 Mo at 2.40, 1 Ge at 2.48, 2 Mo at 2.55", "height_over_the_clean_slab's_outermost_atom_A": 1.34, "most_displaced_atom_of_the_slab": "Ge, by 0.42 Å", "adatom's_Bader_charge_e": -0.14, "adatom's_Hirshfeld_moment_muB": 0.0, "change_in_the_work_function_eV": -0.31, "atoms_around_the_adatom_A": "W 0.00 0.00 0.00; Mo 1.07 1.52 -1.52; Ge -1.17 -1.66 -1.42; Mo -1.73 1.16 -1.46; Mo 1.68 -1.25 -1.46; Mo -0.02 -0.03 -3.66; Mo 3.69 1.29 -1.53; Mo -0.02 3.91 -1.53"}, "saddle of the hop": {"energy_over_the_lowest_site_eV": 1.063, "place": "0.2 Å from a short bridge", "nearest_neighbours_A": "1 Mo at 2.27, 1 Ge at 2.39", "height_over_the_clean_slab's_outermost_atom_A": 1.49, "most_displaced_atom_of_the_slab": "Ge, by 0.49 Å", "adatom's_Bader_charge_e": -0.07, "adatom's_Hirshfeld_moment_muB": 0.0, "change_in_the_work_function_eV": -0.33, "adatom's_rough_share_of_the_motion_along_the_path": 0.85, "atoms_around_the_adatom_A": "W 0.00 0.00 0.00; Mo 1.53 -0.17 -1.67; Ge -1.76 -0.25 -1.60; Mo 0.53 2.33 -1.63; Mo -0.34 -2.55 -1.58; Mo -2.18 2.39 -1.67; Mo -0.35 1.08 -3.80; Mo 2.37 -2.77 -1.69; Mo 0.50 -1.46 -3.83"}, "saddle of the exchange": {"energy_over_the_lowest_site_eV": 0.42, "nearest_neighbours_A": "1 Mo at 2.45, 1 Ge at 2.47, 2 Mo at 2.49", "height_over_the_clean_slab's_outermost_atom_A": 0.92, "most_displaced_atom_of_the_slab": "Ge, by 1.39 Å, with its neighbours 1 W at 2.47, 1 Mo at 2.48, 2 Mo at 2.55 Å", "adatom's_Bader_charge_e": -0.14, "adatom's_Hirshfeld_moment_muB": 0.38, "cell's_moment_muB": 0.49, "change_in_the_work_function_eV": -0.03, "adatom's_rough_share_of_the_motion_along_the_path": 0.43, "atoms_around_the_adatom_A": "W 0.00 0.00 0.00; Mo -1.26 -1.78 -1.12; Ge 1.42 2.01 -0.14; Mo -1.96 1.03 -1.12; Mo 1.62 -1.51 -1.13; Mo -0.14 -0.19 -3.15; Mo 3.58 1.06 -1.11; Mo -0.20 3.73 -1.11; Mo 2.54 -0.16 -3.25; Mo -1.00 2.35 -3.25"}, "end of the exchange": {"energy_over_the_lowest_site_eV": -2.215, "nearest_neighbours_A": "1 Ge at 2.48, 1 Mo at 2.64, 3 Mo at 2.70, 2 Mo at 2.74, 2 Mo at 3.07, 1 Mo at 3.09", "height_over_the_clean_slab's_outermost_atom_A": -0.18, "most_displaced_atom_of_the_slab": "Ge, by 2.30 Å, with its neighbours 1 W at 2.48, 1 Mo at 2.51, 1 Mo at 2.85, 1 Mo at 2.86 Å", "place": "in the place of the atom that it pushed out", "adatom's_Bader_charge_e": -0.1, "adatom's_Hirshfeld_moment_muB": 0.0, "change_in_the_work_function_eV": 0.16, "atoms_around_the_adatom_A": "W 0.00 0.00 0.00; Ge 0.96 1.35 1.85; Mo -0.87 -1.23 -2.16; Mo 0.94 -2.53 -0.04; Mo -2.70 0.04 -0.04; Mo 0.95 1.35 -2.14; Mo 2.74 0.08 0.02; Mo -0.84 2.61 0.02; Mo -1.75 1.33 -2.15; Mo 1.83 -1.21 -2.15; Mo -1.79 -2.53 -0.05; Mo 1.94 2.74 0.01"}, "other site 1": {"energy_over_the_lowest_site_eV": 0.063, "place": "a long bridge (the lattice's own site)", "nearest_neighbours_A": "2 Mo at 2.37, 1 Ge at 2.75, 1 Mo at 2.79", "height_over_the_clean_slab's_outermost_atom_A": 1.57, "most_displaced_atom_of_the_slab": "Mo, by 0.13 Å", "adatom's_Bader_charge_e": -0.11, "adatom's_Hirshfeld_moment_muB": 0.0, "change_in_the_work_function_eV": -0.43, "atoms_around_the_adatom_A": "W 0.00 0.00 0.00; Mo -0.96 -1.29 -1.74; Mo 0.90 1.34 -1.74; Ge -1.88 1.33 -1.50; Mo 1.81 -1.28 -1.70; Mo -0.09 0.06 -3.90; Ge 3.61 1.38 -1.58; Ge -0.10 -3.86 -1.58"}}, "in_the_other_searches": {"RPBE": {"lowest site": {"place": "a long bridge (the lattice's own site)", "nearest_neighbours_A": "2 Mo at 2.40, 1 Mo at 2.77", "size_of_the_adatom's_moment_muB": 0.0}, "saddle of the easiest hop": {"place": "0.2 Å from a short bridge", "nearest_neighbours_A": "1 Mo at 2.29, 1 Ge at 2.43", "size_of_the_adatom's_moment_muB": 0.0}}}, "clean_surface": {"work_function_eV": {"r²SCAN+rVV10": 4.54, "PBEsol": 4.54, "RPBE": 4.27}, "top_layer's_d_band_centre_from_the_Fermi_level_eV": {"r²SCAN+rVV10": {"Mo": -0.21}}}, "free_atom": {"moment_muB": {"r²SCAN+rVV10": 6.0, "PBEsol": 6.0, "RPBE": 6.0}, "note": "Each is that method's lowest state, while the real atom has 4 unpaired electrons (by ASE's table)."}, "run_times": ["r²SCAN+rVV10 relaxation of a bulk metal in the DFT code (1 atoms): 9 s on 8 vCPUs (AMD EPYC).", "r²SCAN+rVV10 relaxation of a clean slab (64 atoms): 378 s on 16 vCPUs (AMD EPYC).", "search for sites and paths on the learned potential PET-MAD-S v1.6.0 (65 atoms): 418 s on 8 vCPUs (AMD EPYC).", "r²SCAN+rVV10 single points that steer the search in the DFT code, 7 runs (65 atoms): 139 to 509 s each on 16 vCPUs (AMD EPYC, Intel Xeon).", "search for sites and paths on the learned potential PET-OMAD-S v1.0.0, corrected to the DFT points so far, 6 runs (65 atoms): 165 to 495 s each on 8 vCPUs (AMD EPYC).", "r²SCAN+rVV10 points that settle a minimum, and its search for lower states, in the DFT code, 3 runs (65 atoms): 393 to 873 s each on 16 vCPUs (AMD EPYC, Intel Xeon).", "r²SCAN+rVV10 points that settle a saddle, and its search for lower states, in the DFT code, 2 runs (65 atoms): 1,080 to 1,936 s each on 16 vCPUs (AMD EPYC, Intel Xeon).", "r²SCAN+rVV10 single point of a clean slab, with the search for lower states, in the DFT code (64 atoms): 569 s on 16 vCPUs (AMD EPYC).", "r²SCAN+rVV10 states of a free atom in the DFT code (1 atoms): 31 s on 8 vCPUs (AMD EPYC).", "r²SCAN+rVV10 single points for the adatom's vibrations in the DFT code, 2 runs (65 atoms): 268 to 360 s each on 16 vCPUs (AMD EPYC, AMD EPYC 9755).", "PBEsol relaxation of a bulk metal in the DFT code (1 atoms): 7 s on 8 vCPUs (AMD EPYC).", "PBEsol relaxation of a clean slab, 2 runs (64 atoms): 33 to 381 s each on 16 vCPUs (AMD EPYC, Intel Xeon).", "PBEsol single point of a clean slab, with the search for lower states, in the DFT code (64 atoms): 293 s on 16 vCPUs (AMD EPYC).", "PBEsol states of a free atom in the DFT code (1 atoms): 13 s on 8 vCPUs (AMD EPYC).", "PBEsol points that settle a minimum, and its search for lower states, in the DFT code, 2 runs (65 atoms): 324 to 354 s each on 16 vCPUs (AMD EPYC).", "PBEsol points that settle a saddle, and its search for lower states, in the DFT code, 2 runs (65 atoms): 376 to 1,209 s each on 16 vCPUs (AMD EPYC, Intel Xeon).", "RPBE relaxation of a bulk metal in the DFT code (1 atoms): 7 s on 8 vCPUs (AMD EPYC).", "RPBE relaxation of a clean slab, 2 runs (64 atoms): 39 to 376 s each on 16 vCPUs (AMD EPYC).", "RPBE single point of a clean slab, with the search for lower states, in the DFT code (64 atoms): 335 s on 16 vCPUs (AMD EPYC).", "RPBE states of a free atom in the DFT code (1 atoms): 13 s on 8 vCPUs (AMD EPYC).", "RPBE points that settle a minimum, and its search for lower states, in the DFT code, 3 runs (65 atoms): 323 to 712 s each on 16 vCPUs (AMD EPYC, Intel Xeon).", "RPBE points that settle a saddle, and its search for lower states, in the DFT code, 2 runs (65 atoms): 485 to 655 s each on 16 vCPUs (AMD EPYC, Intel Xeon).", "RPBE single points that steer the search in the DFT code, 2 runs (65 atoms): 132 to 157 s each on 16 vCPUs (AMD EPYC, AMD EPYC 9755)."]}